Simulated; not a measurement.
{"subject": "A step of wet etching: the Si–N bond of Si(OSiH₃)₃–NHSiH₃, attacked in water by HF₂⁻, with 3 further water molecules", "context": "The cluster is a free molecule that stands for one site of silicon oxynitride, with no lattice to hold it. The etchant is met in buffered and dilute HF. Clusters and etchants are crossed systematically, so this needn't be a workable etch, and one step's rate isn't a film's etch rate.", "cluster_smiles": "[SiH3]O[Si:1](O[SiH3])(O[SiH3])[NH:2][SiH3]", "etchant_smiles": "[F-:3].F", "numbered_atoms": "1 is the centre, 2 leaves it, and 3 or an atom like it attacks. Protons on N, O, S and halogens are free to move, so the names are of the starting forms.", "total_charge": -1, "method": {"search": "A learned potential (OrbMol-v2), with a correction for the solvent that we fitted to DFT, searched at random for the complexes, intermediates and saddles, with protons passing directly or by way of the other molecules. It kept only paths on which the named etchant breaks the named bond, though a water may bind the centre too, and which leave the cluster's other bonds whole. So an attack by another of the molecules, on another bond or on a capping group may be faster. Most of that search ran on a quicker network that we taught to copy the potential, which then refined the lowest. All structures are closed shells, so no path by way of radicals, or of the solid's own electrons and holes, was searched.", "structures_and_vibrations": "B3LYP-D4 in PySCF, in a C-PCM continuum of water with SMD's radii (but at least 2 Å for metals), then converged the lowest candidates, followed each saddle downhill to both its ends by relaxations in short steps, and gave the vibrations, by differences of its forces. Its basis is def2-SVP on H to F, and def2-TZVP on heavier atoms without the main groups' f functions, with diffuse functions on N, chalcogens and halogens. Every structure, vibration and energy here is from DFT or beyond. ", "energies": "Final energies are single points by PySCF, in the def2-TZVPD basis with density fitting, in SMD's continuum of water at 25 °C, with SMD18's radii for Br and I and at least 2 Å for each metal. Elements past Kr have def2's scalar-relativistic core potentials, and there is no other relativity, no spin–orbit coupling and no counterpoise correction. The second continuum is C-PCM, with 1.2 times the van der Waals radii (1.32 Å for H, and at least 2.4 Å for metals) and no surface tensions. The values in a vacuum are on the same structures. There most ions with two or more negative charges don't bind their last electrons, which only the basis holds in. CCSD(T) is a composite estimate of its basis limit in a vacuum, with ωB97M-V's solvation energy added: Hartree–Fock in quadruple zeta, MP2's correlation extrapolated from triple and quadruple zeta (both by PySCF), and Psi4's DLPNO-CCSD(T) less its local MP2 in triple zeta, with its normal cut-offs, but for a tight one on pairs and looser ones on triples. The bases are jun-cc-pV(n+d)Z for H, B to F and Al to Cl, cc-pwCVnZ for the d block, and aug-cc-pwCVnZ less its highest diffuse shell for the heavier p block, with core potentials from Cu on. The d block's outer cores and the heavier p block's d shells are correlated, and other cores are frozen. On 14 small reactions of ours, the local approximation was 0.014 eV (0.6% of their mean size) from canonical CCSD(T) on average, and at most 0.04 eV (3%), and bound every complex a little too weakly.", "charges_and_bond_orders": "Charges, Wiberg's bond orders (both in intrinsic atomic orbitals) and frontier levels are ωB97M-V's in SMD. Atoms are numbered by their lines in that point's own structure, and angles are in degrees.", "free_energies": "A free energy adds to each method's energy the zero-point and thermal terms of a rigid rotor and harmonic oscillator, with Grimme's free-rotor entropy for soft modes, at 1 mol/L. Each state is the lowest arrangement that was found for it, with no symmetry number or entropy of conformers, so values are for one bond. Changes of conformer and of hydrogen bonds, the moves of protons away from an intermediate's centre or within the reactants' and products' complexes, and a metal's uptake of water are all taken to be fast.", "barriers_and_rates": "The barrier is the largest rise in free energy along the path, from the separate reactants, their complex, or any intermediate that is reached before that rise's top. B3LYP-D4, with estimated thermal terms, judges which minima off the path are so reached. But where such a minimum seemed deep enough to raise the barrier, and its way in lay within about 30 kJ/mol of that top, ωB97M-V at 25 °C settles it for all methods. Every method's barrier is along the path that is lowest by ωB97M-V, which needn't be its own lowest. Rates are Eyring's, with no tunnelling or recrossing. The continuum is that of pure water at 25 °C at every temperature, which is a rough stand-in for a hot or concentrated bath, and its own entropy is counted in the energy. Bringing molecules together costs a gas's entropy here, so a barrier from the separate reactants probably grows too fast with temperature, by roughly 15 kJ/mol in 100 K, and these rates give no reliable activation energy."}, "known_errors": "These calculations missed their check against measurements, in every method. On 31 measured rates of molecules in water, ωB97M-V's barriers are 13 kJ/mol (17%) off on average, which is over a hundredfold in rate. It orders 49 of 53 clearly different pairs of molecules' rates rightly, but its differences are about as far off as the measured ones are large. Against 19 etch rates of Si, Ge and their compounds, each taken as one site's barrier, it's 27 kJ/mol (30%) off, and orders only 16 of 21 clear pairs rightly, so it doesn't predict selectivities. Its 22 activation energies are 30 kJ/mol (51%) too low on average. No molecule tested an oxidation, fluoride's attack on Si, or any bond of Si or Ge but Si–O, and nothing tested HfO₂, ZrO₂, a low-k film or any III–V compound but AlN. For Si–N bonds, ωB97M-V's barriers are 38 kJ/mol (40%) too low on average against six etch rates of silicon nitride, and they wrongly make it faster than silica in dilute HF. In our own tests, three new searches in place of the one, with an earlier and less thorough way of following them up, moved 102 barriers by 4 kJ/mol (6%) on average, 13 of them by over 10, and by at most 26. Converging and vibrating the structures again in a triple-zeta basis on every atom moved 21 smaller cases' barriers by 1.2 kJ/mol (1.4%) on average, and by at most 4. The forces leave out the grid's response. Adding it, on a finer grid, moved 34 structures' free energies by 0.3 kJ/mol on average (0.4% of a typical barrier), and by at most 3.", "separate_reactants": {"about": "The zero of every level is the cluster alone at 1 mol/L, and the etchant together with its waters at 1 mol/L, each in the continuum. The etchant's waters are arranged as in a further search, for forms with fewer hydrogen bonds, whose softer vibrations lower the free energy. ", "cluster": {"centre": "Si3", "centre's_charge": 1.9, "centre's_neighbours": [{"atoms": "Si3–N2", "group": "NH(Si), which leaves", "length_ang": 1.697, "bond_order": 0.79, "charge": -1.2, "hydrogen_bonds_accepted": 0}, {"atoms": "Si3–O4", "group": "O(Si)", "length_ang": 1.627, "bond_order": 0.72, "charge": -1.01, "hydrogen_bonds_accepted": 0, "angle_from_the_leaving_atom": 106}, {"atoms": "Si3–O6", "group": "O(Si)", "length_ang": 1.635, "bond_order": 0.71, "charge": -1.01, "hydrogen_bonds_accepted": 0, "angle_from_the_leaving_atom": 114}, {"atoms": "Si3–O8", "group": "O(Si)", "length_ang": 1.626, "bond_order": 0.73, "charge": -1.01, "hydrogen_bonds_accepted": 0, "angle_from_the_leaving_atom": 112}], "highest_filled_eV": -9.997, "lowest_empty_eV": 0.778}, "etchant_with_its_waters": {"molecules": "HF₂⁻ + 3 H₂O", "highest_filled_eV": -11.33, "imaginary_modes_counted_as_real_per_cm": ["52i"]}}, "mechanism": "associative: the centre takes a new group, and the bond breaks afterwards", "lowest_path_found": [{"point": "the reactants' complex", "molecules": "Si₅H₁₃NO₃ + HF₂⁻ + 3 H₂O", "free_energy_at_25_C_kJ_per_mol": {"ωB97M-V": 39.6, "PBE0-D3(BJ)": 36.2, "r²SCAN-D4": 32.2, "LC-ωPBE-D3(BJ)": 42.8, "ωB97M-V in C-PCM": 39.4}, "energy_without_thermal_terms_by_ωB97M-V_kJ_per_mol": -40.2, "centre": "Si3", "centre's_charge": 1.88, "centre's_neighbours": [{"atoms": "Si3–N8", "group": "NH(Si), which leaves", "length_ang": 1.688, "bond_order": 0.81, "charge": -1.21, "hydrogen_bonds_accepted": 0}, {"atoms": "Si3–O2", "group": "O(Si)", "length_ang": 1.623, "bond_order": 0.73, "charge": -1.0, "hydrogen_bonds_accepted": 0, "angle_from_the_leaving_atom": 107}, {"atoms": "Si3–O4", "group": "O(Si)", "length_ang": 1.644, "bond_order": 0.7, "charge": -1.0, "hydrogen_bonds_accepted": 1, "angle_from_the_leaving_atom": 113}, {"atoms": "Si3–O6", "group": "O(Si)", "length_ang": 1.634, "bond_order": 0.72, "charge": -1.0, "hydrogen_bonds_accepted": 1, "angle_from_the_leaving_atom": 112}]}, {"point": "saddle 1", "what": "Between the two ends of its descents, Si3–F10 forms.", "unstable_mode_per_cm": "116i", "that_mode_mostly_changes": ["Si3–F10"], "free_energy_at_25_C_kJ_per_mol": {"ωB97M-V": 55.0, "PBE0-D3(BJ)": 61.0, "r²SCAN-D4": 46.5, "LC-ωPBE-D3(BJ)": 63.8, "ωB97M-V in C-PCM": 60.1}, "energy_without_thermal_terms_by_ωB97M-V_kJ_per_mol": -35.7, "centre": "Si3", "centre's_charge": 1.85, "centre's_neighbours": [{"atoms": "Si3–N8", "group": "NH(Si), which leaves", "length_ang": 1.723, "bond_order": 0.76, "charge": -1.16, "hydrogen_bonds_accepted": 1}, {"atoms": "Si3–O2", "group": "O(Si)", "length_ang": 1.641, "bond_order": 0.71, "charge": -1.0, "hydrogen_bonds_accepted": 0, "angle_from_the_leaving_atom": 121}, {"atoms": "Si3–O4", "group": "O(Si)", "length_ang": 1.68, "bond_order": 0.62, "charge": -1.02, "hydrogen_bonds_accepted": 0, "angle_from_the_leaving_atom": 96}, {"atoms": "Si3–O6", "group": "O(Si)", "length_ang": 1.638, "bond_order": 0.72, "charge": -1.0, "hydrogen_bonds_accepted": 0, "angle_from_the_leaving_atom": 118}, {"atoms": "Si3–F10", "group": "F", "length_ang": 2.258, "bond_order": 0.19, "charge": -0.65, "hydrogen_bonds_accepted": 2, "angle_from_the_leaving_atom": 81}]}, {"point": "intermediate 1", "what": "an adduct", "molecules": "Si₅H₁₃NO₃F⁻ + HF + 3 H₂O", "free_energy_at_25_C_kJ_per_mol": {"ωB97M-V": 39.3, "PBE0-D3(BJ)": 43.8, "r²SCAN-D4": 31.7, "LC-ωPBE-D3(BJ)": 46.3, "ωB97M-V in C-PCM": 39.0}, "energy_without_thermal_terms_by_ωB97M-V_kJ_per_mol": -56.3, "centre": "Si3", "centre's_charge": 1.84, "centre's_neighbours": [{"atoms": "Si3–N8", "group": "NH(Si), which leaves", "length_ang": 1.749, "bond_order": 0.72, "charge": -1.16, "hydrogen_bonds_accepted": 1}, {"atoms": "Si3–O2", "group": "O(Si)", "length_ang": 1.673, "bond_order": 0.66, "charge": -1.0, "hydrogen_bonds_accepted": 0, "angle_from_the_leaving_atom": 123}, {"atoms": "Si3–O4", "group": "O(Si)", "length_ang": 1.685, "bond_order": 0.65, "charge": -0.99, "hydrogen_bonds_accepted": 1, "angle_from_the_leaving_atom": 121}, {"atoms": "Si3–O6", "group": "O(Si)", "length_ang": 1.769, "bond_order": 0.51, "charge": -1.0, "hydrogen_bonds_accepted": 1, "angle_from_the_leaving_atom": 91}, {"atoms": "Si3–F10", "group": "F", "length_ang": 1.764, "bond_order": 0.45, "charge": -0.63, "hydrogen_bonds_accepted": 0, "angle_from_the_leaving_atom": 89}]}, {"point": "saddle 2", "what": "Between the two ends of its descents, H28 moves from F11 to N8.", "unstable_mode_per_cm": "428i", "that_mode_mostly_changes": ["F11–H28", "N8–H28"], "free_energy_at_25_C_kJ_per_mol": {"ωB97M-V": 49.6, "PBE0-D3(BJ)": 54.9, "r²SCAN-D4": 40.0, "LC-ωPBE-D3(BJ)": 55.5, "ωB97M-V in C-PCM": 52.4}, "energy_without_thermal_terms_by_ωB97M-V_kJ_per_mol": -38.3, "centre": "Si3", "centre's_charge": 1.86, "centre's_neighbours": [{"atoms": "Si3–N8", "group": "NH₂(Si), which leaves", "length_ang": 1.809, "bond_order": 0.61, "charge": -1.05, "hydrogen_bonds_accepted": 0}, {"atoms": "Si3–O2", "group": "O(Si)", "length_ang": 1.738, "bond_order": 0.56, "charge": -1.01, "hydrogen_bonds_accepted": 1, "angle_from_the_leaving_atom": 91}, {"atoms": "Si3–O4", "group": "O(Si)", "length_ang": 1.67, "bond_order": 0.68, "charge": -0.99, "hydrogen_bonds_accepted": 1, "angle_from_the_leaving_atom": 119}, {"atoms": "Si3–O6", "group": "O(Si)", "length_ang": 1.664, "bond_order": 0.68, "charge": -1.0, "hydrogen_bonds_accepted": 0, "angle_from_the_leaving_atom": 121}, {"atoms": "Si3–F10", "group": "F", "length_ang": 1.763, "bond_order": 0.44, "charge": -0.62, "hydrogen_bonds_accepted": 0, "angle_from_the_leaving_atom": 85}], "other_changing_bonds": [{"atoms": "N8–H28", "length_ang": 1.26, "bond_order": 0.45}, {"atoms": "F11–H28", "length_ang": 1.18, "bond_order": 0.37}]}, {"point": "intermediate 2", "what": "an adduct", "molecules": "Si₅H₁₄NO₃F + F⁻ + 3 H₂O", "free_energy_at_25_C_kJ_per_mol": {"ωB97M-V": 18.5, "PBE0-D3(BJ)": 26.9, "r²SCAN-D4": 14.2, "LC-ωPBE-D3(BJ)": 23.8, "ωB97M-V in C-PCM": 29.0}, "energy_without_thermal_terms_by_ωB97M-V_kJ_per_mol": -76.6, "centre": "Si3", "centre's_charge": 1.87, "centre's_neighbours": [{"atoms": "Si3–N8", "group": "NH₂(Si), which leaves", "length_ang": 1.948, "bond_order": 0.45, "charge": -0.94, "hydrogen_bonds_accepted": 0}, {"atoms": "Si3–O2", "group": "O(Si)", "length_ang": 1.653, "bond_order": 0.7, "charge": -1.01, "hydrogen_bonds_accepted": 0, "angle_from_the_leaving_atom": 88}, {"atoms": "Si3–O4", "group": "O(Si)", "length_ang": 1.67, "bond_order": 0.66, "charge": -1.0, "hydrogen_bonds_accepted": 1, "angle_from_the_leaving_atom": 87}, {"atoms": "Si3–O6", "group": "O(Si)", "length_ang": 1.658, "bond_order": 0.69, "charge": -1.0, "hydrogen_bonds_accepted": 1, "angle_from_the_leaving_atom": 90}, {"atoms": "Si3–F10", "group": "F", "length_ang": 1.729, "bond_order": 0.48, "charge": -0.61, "hydrogen_bonds_accepted": 0, "angle_from_the_leaving_atom": 178}]}, {"point": "saddle 3", "what": "Between the two ends of its descents, Si3–N8 breaks.", "unstable_mode_per_cm": "173i", "that_mode_mostly_changes": ["Si3–N8"], "free_energy_at_25_C_kJ_per_mol": {"ωB97M-V": 32.5, "PBE0-D3(BJ)": 39.7, "r²SCAN-D4": 29.7, "LC-ωPBE-D3(BJ)": 39.4, "ωB97M-V in C-PCM": 44.2}, "energy_without_thermal_terms_by_ωB97M-V_kJ_per_mol": -48.5, "centre": "Si3", "centre's_charge": 1.95, "centre's_neighbours": [{"atoms": "Si3–N8", "group": "NH₂(Si), which leaves", "length_ang": 2.44, "bond_order": 0.2, "charge": -0.98, "hydrogen_bonds_accepted": 0}, {"atoms": "Si3–O2", "group": "O(Si)", "length_ang": 1.616, "bond_order": 0.74, "charge": -1.0, "hydrogen_bonds_accepted": 0, "angle_from_the_leaving_atom": 85}, {"atoms": "Si3–O4", "group": "O(Si)", "length_ang": 1.619, "bond_order": 0.73, "charge": -1.0, "hydrogen_bonds_accepted": 0, "angle_from_the_leaving_atom": 79}, {"atoms": "Si3–O6", "group": "O(Si)", "length_ang": 1.632, "bond_order": 0.71, "charge": -1.0, "hydrogen_bonds_accepted": 1, "angle_from_the_leaving_atom": 82}, {"atoms": "Si3–F10", "group": "F", "length_ang": 1.653, "bond_order": 0.57, "charge": -0.61, "hydrogen_bonds_accepted": 0, "angle_from_the_leaving_atom": 177}]}, {"point": "the products' complex", "molecules": "Si₄H₉O₃F₂⁻ + SiH₅N + 3 H₂O", "free_energy_at_25_C_kJ_per_mol": {"ωB97M-V": -15.4, "PBE0-D3(BJ)": -1.2, "r²SCAN-D4": -18.1, "LC-ωPBE-D3(BJ)": 0.7, "ωB97M-V in C-PCM": -11.4}, "energy_without_thermal_terms_by_ωB97M-V_kJ_per_mol": -107.3, "centre": "Si3", "centre's_charge": 1.92, "centre's_neighbours": [{"atoms": "Si3–N8", "group": "NH₂(Si), which leaves", "length_ang": 3.895, "bond_order": 0, "charge": -1.01, "hydrogen_bonds_accepted": 1}, {"atoms": "Si3–O2", "group": "O(Si)", "length_ang": 1.66, "bond_order": 0.69, "charge": -1.01, "hydrogen_bonds_accepted": 0}, {"atoms": "Si3–O4", "group": "O(Si)", "length_ang": 1.676, "bond_order": 0.66, "charge": -0.99, "hydrogen_bonds_accepted": 1}, {"atoms": "Si3–O6", "group": "O(Si)", "length_ang": 1.659, "bond_order": 0.69, "charge": -1.01, "hydrogen_bonds_accepted": 0}, {"atoms": "Si3–F10", "group": "F", "length_ang": 1.716, "bond_order": 0.48, "charge": -0.61, "hydrogen_bonds_accepted": 2}, {"atoms": "Si3–F11", "group": "F", "length_ang": 1.756, "bond_order": 0.45, "charge": -0.62, "hydrogen_bonds_accepted": 0}]}], "barrier": {"at_25_C_kJ_per_mol": {"ωB97M-V": 55.0, "PBE0-D3(BJ)": 61.0, "r²SCAN-D4": 46.5, "LC-ωPBE-D3(BJ)": 63.8, "ωB97M-V in C-PCM": 60.1}, "range_over_the_methods_kJ_per_mol": 17.3, "that_range_as_percent_of_ωB97M-V's_barrier": 31, "by_ωB97M-V_it_runs": "from the separate reactants to saddle 1", "its_parts_by_ωB97M-V_kJ_per_mol": {"energy_in_a_vacuum": -95.3, "the_continuum": 59.5, "zero_point_energy": 18.2, "thermal_enthalpy": -10.0, "minus_T_times_entropy": 82.6}, "the_same_rise_by_the_structures'_B3LYP-D4_kJ_per_mol": 68.6}, "rates": [{"celsius": 25, "barrier_by_ωB97M-V_kJ_per_mol": 55.0, "log10_of_the_rate_per_second_with_1_mol_per_L_of_etchant": {"ωB97M-V": 3.2, "PBE0-D3(BJ)": 2.1, "r²SCAN-D4": 4.6, "LC-ωPBE-D3(BJ)": 1.6, "ωB97M-V in C-PCM": 2.3}, "log10_of_the_dilute_rate_constant_from_the_separate_reactants_by_ωB97M-V_L_per_mol_s": 3.2}, {"celsius": 80, "barrier_by_ωB97M-V_kJ_per_mol": 68.8, "log10_of_the_rate_per_second_with_1_mol_per_L_of_etchant": {"ωB97M-V": 2.7, "PBE0-D3(BJ)": 1.8, "r²SCAN-D4": 4.0, "LC-ωPBE-D3(BJ)": 1.4, "ωB97M-V in C-PCM": 1.9}}], "net_reaction": {"about": "That bond's reaction with the neutral reagent, between separate molecules in the continuum with no explicit water, each at 1 mol/L but for water, which is pure. Against eight measured equilibria, ωB97M-V's net reactions are 28 kJ/mol (109%) too favourable for the four in which HF replaces a borate's OH, and 6 (47%) off on average for the rest. Against the NBS tables (Wagman et al., J. Phys. Chem. Ref. Data 11, Suppl. 2, 1982), ωB97M-V in SMD hydrates a lone HF 14 kJ/mol (43%) too weakly, and a water 4 kJ/mol (16%) too strongly, which by itself makes the side with HF too high.", "smiles": "F + [SiH3]N[Si](O[SiH3])(O[SiH3])O[SiH3] >> F[Si](O[SiH3])(O[SiH3])O[SiH3] + N[SiH3]", "free_energy_at_25_C_kJ_per_mol": {"ωB97M-V": -66.6, "PBE0-D3(BJ)": -61.6, "r²SCAN-D4": -71.6, "LC-ωPBE-D3(BJ)": -59.2, "CCSD(T)": -68.1, "ωB97M-V in C-PCM": -69.0}, "energy_without_thermal_terms_by_ωB97M-V_kJ_per_mol": -57.2}, "other_saddles_or_held_points": {"about": "These are the structures' own B3LYP-D4 energies, with no thermal terms, above the reactants' complex. None is on the paths above.", "list": [{"between": ["intermediate 2", "an adduct"], "is_a_saddle": true, "energy_kJ_per_mol": 19.9, "changing_bonds_ang": ["Si–O 2.60"]}, {"between": ["the products' complex", "an adduct"], "is_a_saddle": true, "energy_kJ_per_mol": 28.7, "changing_bonds_ang": ["Si–N 3.02", "F–H 1.04", "O–H 1.34"]}, {"between": ["the products' complex", "an adduct"], "is_a_saddle": true, "energy_kJ_per_mol": 35.2, "changing_bonds_ang": ["Si–N 2.73"]}, {"between": ["the reactants' complex", "intermediate 2"], "is_a_saddle": true, "energy_kJ_per_mol": 38.6, "changing_bonds_ang": ["Si–F 2.56"]}]}, "starts_in_the_search": 9172, "series": ["Si–NHSiH₃, with NH₂ or OSiH₃ on the centre, in which what changes is the number of OSiH₃ groups on the centre", "Si(OSiH₃)₃–NHSiH₃ with each etchant"], "structures_ang": {"the separate cluster": ["Si -1.515 -2.627 -0.269", "N -1.395 -1.097 0.542", "Si -0.470 0.241 0.056", "O 0.039 -0.096 -1.452", "Si 1.338 -0.160 -2.464", "O 0.831 0.514 1.007", "Si 1.923 -0.288 1.950", "O -1.337 1.615 0.076", "Si -1.200 3.212 0.478", "H -2.203 -3.566 0.648", "H -2.288 -2.540 -1.535", "H -0.168 -3.153 -0.604", "H -1.940 -1.002 1.400", "H 2.587 -0.250 -1.671", "H 1.365 1.059 -3.306", "H 1.194 -1.359 -3.321", "H 3.128 0.563 2.068", "H 1.342 -0.527 3.292", "H 2.277 -1.586 1.326", "H -1.020 3.349 1.943", "H -0.039 3.812 -0.222", "H -2.448 3.885 0.057"], "the reactants' complex": ["Si -0.514 -2.388 -3.094", "O 0.252 -1.536 -1.911", "Si 0.163 -0.551 -0.624", "O -1.370 -0.573 -0.030", "Si -2.363 -1.723 0.641", "O 0.425 0.997 -1.076", "Si -0.187 2.090 -2.165", "N 1.309 -1.091 0.491", "Si 2.325 -2.487 0.346", "F 1.602 0.586 2.831", "F -0.526 0.870 3.628", "O 2.144 2.358 0.884", "O -1.957 1.844 1.558", "O -0.182 3.968 1.051", "H -0.101 -3.807 -2.996", "H -0.120 -1.837 -4.411", "H -1.982 -2.274 -2.918", "H -2.037 -3.048 0.062", "H -2.160 -1.752 2.108", "H -3.758 -1.349 0.325", "H -1.535 2.527 -1.735", "H 0.743 3.237 -2.209", "H -0.276 1.445 -3.497", "H 1.426 -0.540 1.352", "H 3.086 -2.614 1.612", "H 3.285 -2.373 -0.783", "H 1.532 -3.723 0.126", "H 0.496 0.731 3.254", "H 1.994 1.742 1.640", "H 1.769 1.880 0.124", "H -1.825 1.169 0.869", "H -1.484 1.478 2.340", "H 0.672 3.485 1.017", "H -0.845 3.255 1.192"], "saddle 1": ["Si 0.235 2.329 -2.188", "O 0.665 1.895 -0.662", "Si 0.334 0.768 0.485", "O 1.401 1.271 1.681", "Si 2.364 2.574 1.915", "O -1.092 1.002 1.257", "Si -2.677 1.291 0.936", "N 0.939 -0.839 0.346", "Si 2.508 -1.312 0.934", "F -1.036 0.016 -1.145", "F -1.236 -3.797 -2.079", "O -0.981 -2.440 1.856", "O 0.042 -1.485 -3.129", "O -2.202 -2.220 -0.576", "H -1.206 2.647 -2.304", "H 0.616 1.304 -3.185", "H 1.004 3.565 -2.483", "H 3.042 2.407 3.224", "H 3.396 2.688 0.854", "H 1.571 3.831 1.941", "H -3.241 1.924 2.155", "H -2.845 2.227 -0.199", "H -3.425 0.042 0.677", "H -1.668 -3.121 -1.396", "H 2.533 -1.406 2.413", "H 3.603 -0.403 0.508", "H 2.780 -2.660 0.372", "H -0.313 -2.359 -2.883", "H -1.410 -1.917 2.551", "H 0.598 -1.374 -0.451", "H -0.282 -1.850 1.491", "H -0.336 -0.879 -2.451", "H -1.804 -1.330 -0.811", "H -1.879 -2.388 0.345"], "intermediate 1": ["Si -3.253 1.498 -1.438", "O -2.027 1.065 -0.436", "Si -0.461 0.520 -0.654", "O -0.252 -1.142 -0.830", "Si -0.054 -2.049 -2.198", "O -0.235 0.400 1.096", "Si -1.340 0.596 2.296", "N 0.906 1.605 -0.772", "Si 1.409 2.687 0.492", "F -0.668 0.639 -2.402", "F 1.624 -3.235 2.196", "O 2.029 -0.937 1.708", "O 3.178 -0.218 -0.658", "O -0.992 -2.939 1.228", "H -4.402 1.870 -0.576", "H -3.668 0.377 -2.319", "H -2.894 2.668 -2.277", "H 1.080 -1.560 -3.020", "H 0.261 -3.424 -1.738", "H -1.286 -2.103 -3.021", "H -0.651 0.241 3.565", "H -2.521 -0.290 2.151", "H -1.812 1.999 2.410", "H 1.053 1.978 -1.710", "H 2.239 2.021 1.523", "H 2.241 3.738 -0.154", "H 0.280 3.364 1.179", "H 1.816 -2.230 1.966", "H 1.170 -0.465 1.529", "H 2.552 -0.804 0.876", "H 2.417 0.387 -0.830", "H 3.160 -0.860 -1.384", "H -0.126 -3.161 1.621", "H -0.774 -2.237 0.580"], "saddle 2": ["Si 2.251 1.919 0.350", "O 0.929 0.969 0.576", "Si -0.060 0.190 -0.623", "O 0.431 -1.337 -0.155", "Si -0.033 -2.845 -0.659", "O 0.743 0.958 -1.861", "Si 0.789 0.845 -3.502", "N -1.556 0.899 0.106", "Si -2.812 1.558 -0.977", "F -1.149 -0.540 -1.800", "F -2.743 -0.815 1.372", "O -1.017 -2.064 3.022", "O 0.803 0.063 3.146", "O 2.639 -1.574 1.633", "H 1.911 3.204 -0.311", "H 3.318 1.244 -0.427", "H 2.786 2.226 1.702", "H -1.477 -3.085 -0.441", "H 0.744 -3.806 0.160", "H 0.302 -3.061 -2.087", "H 1.896 1.721 -3.959", "H -0.476 1.309 -4.120", "H 1.065 -0.546 -3.935", "H -1.298 1.586 0.822", "H -3.543 2.574 -0.182", "H -2.204 2.204 -2.159", "H -3.740 0.485 -1.381", "H -2.145 -0.001 0.762", "H -1.681 -1.667 2.413", "H -0.357 -1.346 3.131", "H 0.773 0.471 2.245", "H 0.687 0.792 3.773", "H 2.293 -1.082 2.399", "H 1.931 -1.448 0.968"], "intermediate 2": ["Si 3.884 -0.346 0.556", "O 2.240 -0.317 0.698", "Si 0.995 0.271 -0.217", "O 0.291 -0.668 -1.404", "Si 0.820 -1.191 -2.885", "O 0.340 1.756 0.125", "Si 0.487 3.212 -0.655", "N -0.232 -0.562 1.046", "Si -0.416 -2.348 0.877", "F 2.092 0.955 -1.365", "F -2.841 0.443 1.009", "O -1.536 2.252 2.413", "O -3.919 -1.637 2.146", "O -2.531 0.305 -1.600", "H 4.399 -1.093 1.728", "H 4.299 -1.041 -0.685", "H 4.446 1.025 0.569", "H 0.781 -0.096 -3.881", "H -0.111 -2.265 -3.303", "H 2.193 -1.736 -2.783", "H 1.852 3.767 -0.505", "H 0.151 3.078 -2.092", "H -0.481 4.128 -0.009", "H 0.084 -0.325 1.992", "H -1.522 -2.600 -0.064", "H -0.742 -2.886 2.216", "H 0.853 -2.927 0.399", "H -1.183 -0.136 0.974", "H -0.726 2.219 1.877", "H -2.122 1.608 1.938", "H -3.520 -0.846 1.693", "H -3.983 -2.311 1.455", "H -1.636 -0.073 -1.635", "H -2.707 0.384 -0.627"], "saddle 3": ["Si 3.595 0.280 1.270", "O 2.677 0.185 -0.083", "Si 1.370 0.201 -1.032", "O 0.626 -1.202 -1.351", "Si -0.031 -2.242 -2.439", "O 0.475 1.565 -1.061", "Si 0.360 3.074 -0.403", "N 0.146 -0.167 1.046", "Si 0.354 -1.793 1.665", "F 2.136 0.403 -2.483", "F -2.586 0.203 0.252", "O -2.542 2.133 2.005", "O -3.475 -2.238 0.337", "O -2.168 0.810 -2.252", "H 4.458 -0.920 1.349", "H 4.434 1.499 1.189", "H 2.736 0.356 2.476", "H -1.382 -2.627 -1.973", "H 0.826 -3.449 -2.516", "H -0.121 -1.609 -3.777", "H -0.963 3.622 -0.766", "H 0.498 2.992 1.071", "H 1.436 3.937 -0.948", "H 0.376 0.564 1.722", "H 0.023 -1.883 3.112", "H 1.765 -2.217 1.500", "H -0.531 -2.708 0.913", "H -0.828 -0.001 0.740", "H -1.617 2.184 2.287", "H -2.558 1.398 1.335", "H -3.127 -1.305 0.311", "H -2.738 -2.777 0.014", "H -1.266 1.162 -2.207", "H -2.359 0.570 -1.306"], "the products' complex": ["Si -1.163 0.352 3.235", "O -0.919 -0.344 1.762", "Si -1.154 0.156 0.196", "O 0.106 0.894 -0.626", "Si 0.658 2.457 -0.539", "O -2.611 -0.060 -0.565", "Si -3.966 0.864 -0.712", "N 2.074 -1.939 0.801", "Si 2.524 -0.776 2.008", "F -0.628 -1.377 -0.368", "F -1.675 1.731 0.772", "O 3.380 -1.391 -1.685", "O -0.998 -2.202 -3.012", "O 1.084 -0.309 -2.945", "H -0.866 -0.682 4.255", "H -2.571 0.788 3.402", "H -0.260 1.508 3.447", "H -0.297 3.403 -1.162", "H 1.921 2.477 -1.316", "H 0.942 2.866 0.854", "H -3.681 2.150 -1.393", "H -4.592 1.131 0.606", "H -4.921 0.088 -1.542", "H 1.109 -1.890 0.460", "H 3.967 -0.971 2.295", "H 2.306 0.582 1.460", "H 1.790 -0.877 3.298", "H -0.272 -1.579 -3.225", "H 2.644 -1.003 -2.204", "H 2.967 -1.588 -0.807", "H -1.090 -2.066 -2.051", "H 2.300 -2.912 1.011", "H 0.711 0.102 -2.132", "H 1.180 0.418 -3.579"]}, "run_times": ["search by a learned potential (OrbMol-v2) plus a model of solvation (34 atoms): 1,216 s on 32 vCPUs (AMD EPYC).", "convergence of saddles, with the descents to their ends, by B3LYP-D4 in C-PCM water, in PySCF, 8 runs (34 atoms): 736 to 1,722 s each on 16 vCPUs (AMD EPYC, Intel Xeon).", "relaxation of the lowest candidates by B3LYP-D4 in C-PCM water, in PySCF, 4 runs (34 atoms): 1,021 to 1,251 s each on 16 vCPUs (AMD EPYC, Intel Xeon).", "vibrations by B3LYP-D4 in C-PCM water, in PySCF, 7 runs (34 atoms): 1,059 to 1,857 s each on 32 vCPUs (AMD EPYC, Intel Xeon).", "search by a learned potential (OrbMol-v2) plus a model of solvation, 3 runs (12 to 22 atoms): 192 to 442 s each on 16 vCPUs (AMD EPYC).", "relaxation of the lowest candidates by B3LYP-D4 in C-PCM water, in PySCF, 2 runs (17 to 22 atoms): 213 to 299 s each on 8 vCPUs (AMD EPYC).", "vibrations by B3LYP-D4 in C-PCM water, in PySCF, 2 runs (17 to 22 atoms): 227 to 541 s each on 16 vCPUs (AMD EPYC).", "relaxation of the lowest candidates by B3LYP-D4 in C-PCM water, in PySCF, 3 runs (2 to 12 atoms): 12 to 105 s each on 4 vCPUs (AMD EPYC).", "vibrations by B3LYP-D4 in C-PCM water, in PySCF, 3 runs (2 to 12 atoms): 7 to 189 s each on 4 vCPUs (AMD EPYC).", "search by a learned potential (OrbMol-v2) plus a model of solvation, 2 runs (2 to 7 atoms): 11 to 22 s each on 4 vCPUs (AMD EPYC).", "def2-TZVPD single points in PySCF, in four functionals in SMD water, and in ωB97M-V also in C-PCM and a vacuum, 7 runs (34 atoms): 833 to 1,213 s each on 8 vCPUs (AMD EPYC, Intel Xeon).", "def2-TZVPD single points in PySCF, in four functionals in SMD water, and in ωB97M-V also in C-PCM and a vacuum, 5 runs (2 to 22 atoms): 11 to 565 s each on 4 vCPUs (AMD EPYC, Intel Xeon)."]}